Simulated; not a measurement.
{"formula": "SrFeAuP", "space_group": "P4/nmm", "property": "magnetic ground state among collinear orders", "method": {"name": "r²SCAN", "program": "dft", "known_error": "On metals of V to Ni other than oxides and halides in our tests, it told rightly whether a magnet has a net moment or is an antiferromagnet in 82 of 96, made strong magnets' net moments 14% too large on average, and gave moments to 13 of 22 that have no magnetic order. Its competing phases and elements may have used any of our builds. Put on one zero, their energies agreed within 0.13 meV per atom in nine of ten, but about one magnetic run in fifty ended in another state."}, "notes": ["The moments are spins alone, and a site's is that within a sphere whose radius is about 0.4 of its atom's shortest bond.", "The values with spin–orbit coupling rest on a further run, with no atom moved and the spins started along c. All the others leave it out.", "r²SCAN puts the magnetic metals Cr, Fe and Co too low in energy beside many of their compounds, so one that has been made can seem unstable, most of all where that element is among its competing phases.", "Plain r²SCAN's moments in the antiferromagnetic metals that we tested were about right where the measured ones are large, but 1 to 2 μB too high where those are about 2 μB or less. Plain r²SCAN also gives moments, small or large, to many metals that have no magnetic order.", "In square sheets of Fe in tetrahedra, r²SCAN gives moments that are too large, and often a gap. Real crystals with such sheets are mostly metals, with smaller moments or, as in FeSe and LiFeAs, no magnetic order."], "caution": "Some of these results are doubtful; see the notes after them.", "values": {"magnetic_order": "antiferromagnetic", "kind_of_order_is_decided_in_this_method": true, "net_moment_μB_per_formula_unit": 0.0, "site_moments_μB": {"Fe": [2.51, -2.51]}, "with_spin_orbit": {"sizes_of_spin_moments_μB": {"Fe": 2.51}}, "without_it_on_the_same_k_points": {"sizes_of_spin_moments_μB": {"Fe": 2.51}}, "list_of_orders": [{"order": "the ground state's order (spins opposed in half of the Fe–Fe pairs at 2.75 Å, all at 3.88 Å and none at 10.89 Å)", "energy_meV_per_magnetic_atom": -259}, {"order": "spins opposed in half of the Fe–Fe pairs at 2.75 Å, all at 3.88 Å and all at 10.89 Å", "energy_meV_per_magnetic_atom": -259}, {"order": "spins opposed in half of the Fe–Fe pairs at 2.75 Å, half at 3.88 Å and none at 10.89 Å", "energy_meV_per_magnetic_atom": -127}, {"order": "spins opposed in all of the Fe–Fe pairs at 2.75 Å, none at 3.88 Å and none at 10.89 Å", "energy_meV_per_magnetic_atom": -86}, {"order": "parallel spins", "energy_meV_per_magnetic_atom": 0}]}, "structure": {"origin_choice": 2, "cell": {"a": 3.883, "c": 10.886}, "sites": [["Sr", "2c", 0.25, 0.25, 0.2604], ["Fe", "2a", 0.75, 0.25, 0], ["Au", "2b", 0.75, 0.25, 0.5], ["P", "2c", 0.25, 0.25, 0.8837]], "relaxed_in": "r²SCAN", "starting_structure": "a calculated one from the Alexandria database"}, "ground_state": {"method": "r²SCAN", "program": "dft", "energy_above_hull_meV_per_atom": 57}, "notes_on_the_results": {"notes": ["By their coarse meshes of k-points, the list's energies can be several meV off.", "Spins are opposed in half of the Fe–Fe pairs at 2.75 Å and in all at 3.88 Å. The spins form alternating (110) layers, 2.7 Å apart.", "This is the lowest state found from 24 collinear starts. The list's distances and energies, per Fe, are from rougher runs with fewer k-points, on one structure close to the final one. With the two compared states relaxed and with the full k-points, this state lies 205 meV per Fe below parallel spins. The list leaves out further states, from +1.5 up.", "Parallel spins gain 18.3 meV per Fe over the state without moments, to which they first led, when they are relaxed from the opposed order's symmetrised structure and larger moments. That shifts atoms by up to 0.26 Å, and the gain includes any tilts or other moves that come with it. The comparison of the orders is with that state.", "In its magnetic order, a distortion strains the crystal by up to 0.8%, which is averaged out in the structure that is given."]}}